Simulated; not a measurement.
{"formula": "La2Pt3AlSn4", "space_group": "P-4m2", "property": "optical response and colour of a metal", "method": {"name": "r²SCAN", "program": "dft", "known_error": "In our tests on 21 metals, its reflectance near 633 nm missed the measured one by 4 percentage points in the median, but by 19 to 28 in copper, TiN and AuAl₂, and in an earlier test by 38 in VN."}, "notes": ["The spectrum is that of independent particles, without local fields or spin–orbit coupling. The free electrons' damping isn't calculated, but taken as 0.1 eV. The transitions between bands are smeared by 0.1 eV, and their lifetimes, which would smooth peaks and dips, are left out.", "A reflectance is a flat surface's at normal incidence, and the colour is that of its mirror reflection in daylight. They and ε are means over polarisations. The film is free-standing and has that mean ε, and the sunlight is AM1.5G. The sphere is far smaller than the wavelength, and a value for a range is a mean over photon energy.", "r²SCAN misplaces the f levels of La, so the transitions from or to them are unreliable.", "The lowest plasmon is taken as the first energy at which ε₁ rises through zero with an ε₂ under 2, or under 5 if that zero is sharp. The strongest peak of energy loss can lie far higher. Over 8 eV ε₁ often grazes zero, so the plasmon can be many eV wide, and another zero could have counted. Its energy hasn't been tested against measurement."], "values": {"unscreened_plasma_energy_of_free_electrons_eV": 4.26, "least_unscreened_plasma_energy_over_polarisations_eV": 2.9, "polarisation_of_plasmon_and_onset": "across c", "lowest_plasmon_eV": 13.26, "interband_onset_eV": null, "reflectance_percent": {"450 nm": 50, "550 nm": 50, "633 nm": 49, "650 nm": 49}, "permittivity_at_633_nm": {"ε1": 3.7, "ε2": 19}, "interband_ε2": {"0.5 eV": 53, "0.75 eV": 24, "1 eV": 19, "1.25 eV": 19, "1.5 eV": 18, "2 eV": 19, "3 eV": 13, "5 eV": 7.7}, "colour_CIELAB": {"L*": 76, "a*": 0, "b*": 0, "C*": 0}, "sunlight_absorbed_by_an_opaque_piece_percent": 46, "daylight_through_a_10_nm_film_percent": 25, "width_of_hyperbolic_range_eV": 0.0, "absorption_of_a_small_sphere_in_water_um2_per_um3": {"400 to 700 nm": 15, "700 to 1350 nm": 6.9}, "mean_interband_ε2_from_800_to_2500_nm": 23}, "structure": {"cell": {"a": 4.489, "c": 11.334}, "sites": [["La", "2g", 0, 0.5, 0.2499], ["Pt", "1a", 0, 0, 0], ["Pt", "2g", 0, 0.5, 0.631], ["Al", "1b", 0.5, 0.5, 0], ["Sn", "1c", 0.5, 0.5, 0.5], ["Sn", "1d", 0, 0, 0.5], ["Sn", "2g", 0, 0.5, 0.8619]], "relaxed_in": "r²SCAN", "starting_structure": "a guess, made by putting other elements into a known structure and scaling its cell"}, "ground_state": {"method": "r²SCAN", "program": "dft", "energy_above_hull_meV_per_atom": 103, "magnetic_order": "none"}, "notes_on_the_results": {"notes": ["The free electrons' plasma energy is 4.26 eV (4.8 across c and 2.9 along c). The plasmon is given for light polarised across c, where the crystal conducts best. That polarisation's ε₁ first rises through zero at 1.47 eV, but with an ε₂ of 18 that is too damped to count as a plasmon. The lowest zero that is sharp, or has little loss, is the plasmon at 13.26 eV.", "For light polarised across c, the ε₂ of the transitions between bands is already over 1 at 0.3 eV, the lowest energy that is looked at, so no onset is given. A clear window, in which it stays under 1 just above the plasmon, is looked for only where the plasmon lies under 5 eV.", "The absorption of a small sphere of it in water has no strong, clear peak between 0.5 and 5 eV, but rises to 60 μm² per μm³ by 5 eV. The sphere's plasmon needs ε₁ near −3.5 and a small ε₂.", "From 2.88 eV to 4.07 eV, ε₁ is negative for one polarisation and positive for another, and that is the widest of several such stretches. But to count as hyperbolic it has to be larger in size than ε₂ in both, and no such range is 0.05 eV wide. Within that stretch it comes nearest at 3.80 eV, where ε is −0.91 + 11i across c and 1.0 + 12i along c."]}, "run_times": {"this_property": ["r²SCAN single point with independent-particle optics (10 atoms, 256 k-points, 128-point k-mesh for the optics, 173 bands, k·p interpolation between the k-points): 3.6 min on 4 vCPUs (Intel Xeon)."]}}